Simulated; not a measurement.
{"formula": "Sr3AuN", "space_group": "Pm-3m", "property": "optical response and colour of a metal", "method": {"name": "r²SCAN+rVV10", "program": "dft", "known_error": "In our tests on 21 metals, its reflectance near 633 nm missed the measured one by 4 percentage points in the median, but by 19 to 28 in copper, TiN and AuAl₂, and in an earlier test by 38 in VN."}, "notes": ["The spectrum is that of independent particles, without local fields or spin–orbit coupling. The free electrons' damping isn't calculated, but taken as 0.1 eV. The transitions between bands are smeared by 0.1 eV, and their lifetimes, which would smooth peaks and dips, are left out.", "A reflectance is a flat surface's at normal incidence, and the colour is that of its mirror reflection in daylight. They and ε are means over polarisations. The film is free-standing and has that mean ε, and the sunlight is AM1.5G. The sphere is far smaller than the wavelength, and a value for a range is a mean over photon energy. The dip is the lowest clear local minimum from 390 to 750 nm, and its place is only rough.", "r²SCAN+rVV10 puts the filled d bands of Au too high, so any transitions from them begin too low, in a true metal by some tenths of an eV.", "The lowest plasmon is taken as the first energy at which ε₁ rises through zero with an ε₂ under 2, or under 5 if that zero is sharp. The strongest peak of energy loss can lie far higher."], "values": {"unscreened_plasma_energy_of_free_electrons_eV": 3.21, "lowest_plasmon_eV": 6.73, "interband_onset_eV": null, "reflectance_percent": {"450 nm": 21, "550 nm": 18, "633 nm": 22, "650 nm": 21}, "permittivity_at_633_nm": {"ε1": 0.84, "ε2": 3.6}, "dip_in_reflectance": {"wavelength_nm": 540, "reflectance_percent": 18}, "interband_ε2": {"0.5 eV": 66, "0.75 eV": 19, "1 eV": 8.3, "1.25 eV": 5.6, "1.5 eV": 3.3, "2 eV": 3.6, "3 eV": 6.0, "5 eV": 5.5}, "colour_CIELAB": {"L*": 51, "a*": 7, "b*": -4, "C*": 8}, "sunlight_absorbed_by_an_opaque_piece_percent": 54, "daylight_through_a_10_nm_film_percent": 70, "absorption_of_a_small_sphere_in_water_um2_per_um3": {"400 to 700 nm": 23, "700 to 1350 nm": 25}, "mean_interband_ε2_from_800_to_2500_nm": 15}, "structure": {"cell": {"a": 5.133}, "sites": [["Sr", "3c", 0, 0.5, 0.5], ["Au", "1a", 0, 0, 0], ["N", "1b", 0.5, 0.5, 0.5]], "relaxed_in": "r²SCAN+rVV10", "starting_structure": "a calculated one from the Alexandria database"}, "ground_state": {"method": "r²SCAN+rVV10", "program": "dft", "energy_above_hull_meV_per_atom": 96, "magnetic_order": "none"}, "notes_on_the_results": {"notes": ["The mean ε₁ first rises through zero at 1.81 eV, but with an ε₂ of 2.7 that is too damped to count as a plasmon. With such a loss a zero counts only if its width is under a fifth of its energy, and this one's width is 0.49 eV. The lowest zero that is sharp, or has little loss, is the plasmon at 6.73 eV.", "Up to 8 eV, the mean ε₂ of the transitions between bands has 5 peaks, of which the lowest in energy and the most prominent are 72 at 0.4 eV, 6.0 at 3.0 eV, 6.9 at 4.2 eV and 5.3 at 7.8 eV. It is already over 1 at 0.3 eV, the lowest energy that is looked at, so no onset is given. A clear window, in which it stays under 1 just above the plasmon, is looked for only where the plasmon lies under 5 eV.", "Between 0.5 and 5 eV, a small sphere of it in water absorbs with its most prominent peak at 1.62 eV, where its cross-section for each volume is 61 μm² per μm³ and ε is −2.9 + 2.7i. The sphere's plasmon needs ε₁ near −3.5 and a small ε₂."]}, "run_times": {"this_property": ["r²SCAN+rVV10 single point with independent-particle optics (5 atoms, 500 k-points, 81 bands, k·p interpolation between the k-points): 26 s on 4 vCPUs (AMD EPYC)."]}}